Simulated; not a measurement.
{"formula": "DyZnIn", "space_group": "P6_3/mmc", "property": "orbital make-up of the electronic states", "method": {"name": "r²SCAN, with Löwdin's projections of the states", "program": "our DFT code", "known_error": "In our tests on 61 crystals, our DFT code and VASP agreed within 0.05 eV on a centre and 1 point on a share nine times in ten, but another choice of orbitals often changes a share by 10 to 60% of itself, and typically moves a centre by 0.1 eV, or by 0.3 for an early metal's d and 0.7 for a metal's p."}, "notes": ["Our DFT code projects the states on free atoms' orbitals, made orthogonal by Löwdin's method, and our own script averages over energy, so counts and shares are approximate.", "A shell's centre is the mean energy of the middle 80% of its filled states, over all its element's atoms, and its marks are the means around their 10% and 90% points. Its count includes its share of the bonds, so a formally empty shell has one too.", "In our tests against measurement (in arXiv:1505.05245 and arXiv:2007.11150), r²SCAN put the d states of Zn and Cd 1.6 to 3.2 eV too high.", "Energies are from the Fermi level, and states are counted down to −17 eV. A shell may have gaps between its marks, so its centre is a mean and needn't be a level. Weight in a distant band can pull a mark far out, and the centre too.", "Densities of states are of both spins, and are converged to about 5%, except beside narrow peaks and in dips. Those at the Fermi level are averaged over about 0.1 eV, so beside a steep edge they take in its tail.", "The rest of the states lies in shells that aren't named, such as most elements' outer s, or in no orbital, as between the atoms. Most metals' empty p shells aren't projected on, so their neighbours' counts and shares take in part of that weight.", "The d shell of Dy is wide enough to take in part of the neighbours' states, so its weight in the filled states and at the Fermi level can be too high.", "These states are calculated without spin–orbit coupling, which would split In 5p.", "The remaining notes are on the crystal's structure and ground state.", "Dy is calculated as trivalent, with its 4f electrons held in the core, so their moment and levels are left out. Its PAW file is pslibrary's, regenerated with an added f projector that was set by agreement with VASP."], "caution": "The crystal's structure or ground state is in some doubt; see the notes after the results.", "structure": {"cell": {"a": 4.612, "c": 7.281}, "sites": [["Dy", "2a", 0, 0, 0], ["Zn", "2c", "1/3", "2/3", 0.25], ["In", "2d", "1/3", "2/3", 0.75]], "relaxed_in": "r²SCAN", "starting_structure": "a calculated one from the Materials Project"}, "values": {"filled_shells": {"Dy 5d": {"electrons_per_atom": 2.3, "centre_eV": -1.99, "lower_mark_eV": -6.0, "upper_mark_eV": -0.2}, "Zn 3d": {"electrons_per_atom": 9.9, "centre_eV": -7.42, "lower_mark_eV": -7.6, "upper_mark_eV": -7.2}, "In 5s": {"electrons_per_atom": 1.3, "centre_eV": -6.03, "lower_mark_eV": -8.0, "upper_mark_eV": -2.9}, "In 5p": {"electrons_per_atom": 2.9, "centre_eV": -2.16, "lower_mark_eV": -5.6, "upper_mark_eV": -0.5}}, "states_at_the_fermi_level_per_eV_per_atom": 0.57, "mean_states_per_eV_per_atom_in_ranges_from_the_fermi_level": {"−1.5 to 0 eV": 0.59, "−0.3 to 0 eV": 0.68, "0 to 0.3 eV": 0.35, "0 to 1.5 eV": 0.36}, "shares_at_the_fermi_level_percent": {"Dy 5d": 70, "In 5p": 21, "Zn 3d": 1, "the rest": 8}, "states_at_the_fermi_level_per_eV_per_atom_of_its_element": {"Dy 5d": 1.19, "Zn 3d": 0.019, "In 5s": 0.008, "In 5p": 0.36}}, "ground_state": {"method": "r²SCAN", "program": "our DFT code", "energy_above_hull_meV_per_atom": 0, "magnetic_order_without_4f_moments": "none"}, "notes_on_the_results": {"notes": ["Within 1.5 eV of the Fermi level the density of states, per eV and atom and averaged over about 0.1 eV, is highest (0.71) at −0.15 eV. It stays above half of that from −2.18 to +0.13 eV, which reaches beyond those 1.5 eV. Within 1.5 eV of the Fermi level it is lowest (0.26) at +1.40 eV.", "The remaining notes are on the crystal's structure and ground state.", "Learned potentials relaxed some other structures of this formula and put them higher, and DFT didn't calculate them, so one may still be lower."]}, "run_times": {"this_property": ["Our DFT code, r²SCAN single point with density of states (6 atoms, 405 k-points, 2,601-point k-mesh for the density of states): 21 s on 4 vCPUs (AMD EPYC)."]}}